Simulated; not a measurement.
{"formula": "Na2PdBr6", "space_group": "P2_1/c", "property": "relaxed structure and formation energy", "method": {"name": "r²SCAN+rVV10", "program": "dft"}, "notes": ["The hull is built from a list of measured and predicted phases of these elements, in the same method. Most of those were relaxed by a learned potential and then loosely by DFT, which in a few left the potential's cell as it was.", "In our tests the cohesive energies of 22 transition metals missed by 0.4 eV per atom on average, and a compound carries its elements' errors in proportion.", "A label such as Br1 counts that element's sites, in the structure's order.", "The formation energy is relative to bcc Na, fcc Pd (ferromagnetic in r²SCAN+rVV10, unlike the real metal; the moments lower that metal by about 10 meV per Pd atom) and solid Br₂.", "In our tests on compounds of Rh, Ir, Pd, Pt or Au with oxygen or a halogen, the gap in r²SCAN+rVV10 was typically 30 to 50% narrower than HSE06's, which may itself be too wide."], "structure": {"cell": {"a": 6.798, "b": 7.07, "c": 11.873, "beta": 124.11}, "sites": [["Na", "4e", 0.2892, 0.0923, 0.7591], ["Pd", "2a", 0, 0, 0], ["Br", "4e", 0.1349, 0.0113, 0.2427], ["Br", "4e", 0.2288, 0.7026, 0.0458], ["Br", "4e", 0.3517, 0.1911, 0.0554]], "relaxed_in": "r²SCAN+rVV10", "before_relaxation": {"source": "a calculated one from the Open Quantum Materials Database", "space_group": "P2_1/c", "cell": {"a": 7.014, "b": 7.304, "c": 12.146, "beta": 124.95}, "sites": [["Na", "4e", 0.2915, 0.1085, 0.768], ["Pd", "2a", 0, 0, 0], ["Br", "4e", 0.1308, 0.0002, 0.2402], ["Br", "4e", 0.2199, 0.7095, 0.0403], ["Br", "4e", 0.3513, 0.1841, 0.0645]]}}, "values": {"formation_energy_eV_per_atom": -0.973, "energy_above_hull_meV_per_atom": 0, "cohesive_energy_eV_per_atom": 2.71, "band_gap_eV": 1.25, "gap_is_direct": false, "least_direct_gap_eV": 1.31, "density_g_per_cm3": 4.44, "volume_Å3_per_atom": 26.25, "magnetic_order": "none", "dimensions_of_bonding": 3, "is_polar": false, "nearest_neighbours_Å": {"Pd–Br": 2.49, "Na–Br": 2.96}, "neighbours": {"Na": "8 Br at 2.96 to 3.44 Å [1 more Br at 3.99 Å]", "Pd": "6 Br at 2.49 Å [PdBr₆ octahedron]", "Br1": "1 Pd at 2.49 Å and 2 Na at 2.96 Å", "Br2": "1 Pd at 2.49 Å and 3 Na (1 at 3.11, 1 at 3.12 and 1 at 3.44 Å)", "Br3": "1 Pd at 2.49 Å and 3 Na (1 at 2.97, 1 at 3.09 and 1 at 3.37 Å)"}, "shortest_distances_of_other_pairs_Å": {"Na–Pd": 3.85}, "lowest_mixture_of_other_formulas": [{"formula": "NaBr", "space_group": "Fm-3m", "share_of_atoms": 0.444, "formation_energy_eV_per_atom": -1.8, "structure_is_from": "the Materials Project"}, {"formula": "PdBr3", "space_group": "C2/c", "share_of_atoms": 0.444, "formation_energy_eV_per_atom": -0.351, "structure_is_by_analogy": true}, {"formula": "Br2", "share_of_atoms": 0.111}], "energy_above_that_mixture_meV_per_atom": -17}, "notes_on_the_results": {"notes": ["DFT reaches this structure both by itself and after a learned potential has taken the relaxation's first steps. No distortion of lower symmetry was looked for, except any that an order of spins or orbitals brings, so the crystal may be unstable against one.", "Through its 8 Br, Na shares a face with 1 Pd, edges with 4 Na and 2 Pd, and corners with 6 Na and 1 Pd. Through its 6 Br, Pd shares faces with 2 Na, edges with 4 Na, and corners with 2 Na.", "Learned potentials relaxed some other structures of this formula and put them higher, and DFT didn't calculate them. The nearest is in space group Fm-3m, and is estimated to lie about 80 meV per atom higher.", "The relaxed crystal is itself among the listed phases, one from OQMD.", "No moments survive from a start with parallel spins.", "The band gap is indirect, from a point near k = (0.09, 0, −0.43) to the zone-boundary point k = (0.5, 0.5, −0.5). The least direct gap lies at Γ. Here k is in the reciprocal axes of the conventional cell."], "on_the_method": {"known_error": "On compounds with a large volume per atom in our tests, it missed measured formation enthalpies by 0.06 eV per atom and volumes by 1.7% on average. Its competing phases and elements may have used any of our builds. Put on one zero, their energies agreed within 0.13 meV per atom in nine of ten, but about one magnetic run in fifty ended in another state."}}, "run_times": {"relaxation_and_ground_state": ["The learned potential PET-MAD, first guess at the structure, which DFT may not use (18 atoms): 16 s on 4 vCPUs (AMD EPYC).", "r²SCAN+rVV10 single point, 3 runs (18 atoms): from 10 s to 24 s (both of those: 24 k-points, spin-polarised) on 16 vCPUs, summing to 45 s.", "r²SCAN+rVV10 relaxation, 2 runs (18 atoms): 7 s (12 k-points, 5 steps) and 12 s (24 k-points, 6 steps) on 16 vCPUs (Intel Xeon).", "r²SCAN+rVV10 single point with band energies, 3 runs (18 atoms, 24 k-points): from 10 s (bands at 46 k-points) to 14 s (bands at 71 k-points) on 16 vCPUs (AMD EPYC), summing to 35 s.", "Together these used 27 vCPU-minutes."]}}